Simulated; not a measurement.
{"subject": "InSb with Tl on 3.12% of the In sites (4.5×10²⁰ cm⁻³)", "series": ["Dopants on 3.12% of the In sites of InSb (4.5×10²⁰ cm⁻³)", "Tl on In in InSb"], "host": {"name": "InSb", "space_group": "F-43m", "conventional_vectors_ang": {"a": [6.521, 0.0, 0.0], "b": [0.0, 6.521, 0.0], "c": [0.0, 0.0, 6.521]}, "about": "Its lattice was relaxed beforehand in our DFT code, with r²SCAN+rVV10.", "conduction_edge_at": "Γ", "valence_edge_at": "Γ"}, "cell": {"about": "One neutral dopant in a periodic cell with the undoped lattice, so the dopants form an ordered array, all of them substitutional, with no pairs, clusters or compensating defects. It doesn't show whether so much can be dissolved, or how much of it would be active in a real sample. In particular, one neutral dopant can't form a negative DX centre by taking another's electron.", "formula": "In31Sb32Tl", "nearest_dopants_apart_ang": 13.0, "vectors_ang": [[13.041, 0.0, 0.0], [0.0, 13.041, 0.0], [0.0, 0.0, 13.041]]}, "structure": {"method": "r²SCAN in VASP 6.6.1 (our patched build), on a k-mesh of 3×3×3, through Γ, with our own optimiser. PBEsol first relaxed 6 starts with no symmetry in a cell of 64 atoms: the dopant on its site, with its neighbours moved out or in, with a bond broken in either of two ways, and shaken. r²SCAN then relaxed the lowest few there, each with the symmetry that it nearly had, and the best once more with no symmetry and a bond stretched. A form with less symmetry is taken only if it's lower by about 0.03 eV. In r²SCAN, a dopant whose valence differs from the replaced atom's began with a moment, and unless one is given lost it, or was lower without it. A hybrid's own relaxation, which wasn't run, might trap a carrier that this leaves free.", "site": "In site, beside 4 Sb", "point_group": "-43m", "keeps_the_site's_symmetry": true, "dopant's_move_ang": 0.0, "bonds_ang": ["Sb 2.862", "Sb 2.862", "Sb 2.862", "Sb 2.862"], "the_replaced_atom's_bonds_ang": ["Sb 2.824", "Sb 2.824", "Sb 2.824", "Sb 2.824"], "atoms_near_the_dopant_ang": ["Tl 0.000 0.000 0.000", "Sb -1.652 1.652 -1.652", "Sb -1.652 -1.652 1.653", "Sb 1.652 1.652 1.653", "Sb 1.652 -1.652 -1.652"]}, "lattice_strain": {"method": "r²SCAN in VASP 6.6.1 (our patched build): the doped cell's stress, less the undoped cell's and corrected for the plane waves' cutoff and the forces left on its atoms, over the host's stiffness. This is the strain that would free the cell, to first order, averaged over the dopant's orientations. It includes the free carriers' own effect. The bands below are at the undoped lattice, and the gap's further change is the undoped host's under this strain, in r²SCAN.", "known_error": "Against measured lattices, for 17 dopants in Si, Ge, diamond, GaAs, GaSb and two oxides, the median error in the strain over the dopants' density was 0.25 Å³, or 9%, with every sign right, which passed our check. In those oxides, Nb's in SrTiO₃ was 1% too large, and Sn's in In₂O₃ 37% too small. It has no layered host.", "mean_linear_strain_percent": 0.06, "linear_strain_over_the_dopants'_density_ang3": 1.34, "gap's_further_change_eV": -0.011}, "bands": {"method": "Each method is a self-consistent run in VASP 6.6.1 (our patched build) on the structure above, with a Gaussian smearing of 0.08 eV and no spin–orbit coupling. Our own script unfolds its orbitals by projecting them on the host's Bloch states. A doped cell's band edge is where most of the weight of the host's edge state has gone, so the dopant's own states may lie in the gap beyond it. Where the dopant splits degenerate states, an edge or valley is the mean of those that fold onto one k-point of the cell. Changes are from the same cell with no dopant, and an edge's own shift is against the mean potential at the cores of the host's atoms beyond the dopant's neighbours. A share on an atom is that of the weight within all the atoms' spheres. Carriers count as free where over half of their orbital (or 35%, if that gives a whole number of them) lies on the host's few states nearest the edge, or nearly all on its nearest dozen, and the edge itself holds some. Two filled orbitals that share one such state evenly count as one. The plane waves reach 330 eV, with the PAW files In_d_GW, Sb_GW and Tl_d_GW. The array folds host states near the conduction edge onto each other, and the dopant's self-consistent potential mixes them. The scattering potential is the root-mean-square matrix element between those that first become nearly level, about 0.74 eV from the edge and 0.83 Å⁻¹ apart, times the cell's volume. Where a second band is nearly level at the same wavevector, the mean includes the element with it too, which may be zero by symmetry. In the Born approximation the rate of scattering between them goes as its square. It isn't a mobility, and says nothing of scattering between other states. It's left out where the dopant mixes them strongly with further levels.", "known_error": "For 11 isovalent dopants in tetrahedral hosts and In₂O₃, HSE06's change of gap, with the lattice free, always had the measured sign, and a median error of 0.02 eV, or 18% (15 to 34% in the meta-GGAs). It missed our check on the differences between one host's dopants. In our tests on F in ZnO and Al in Si, a cutoff of 620 eV with finer grids moved the meta-GGAs' change of gap, Fermi level and mass by at most 1%. For Al in 54 atoms of Si, a finer k-mesh moved HSE06's by 3%, 1% and under 1%. The array's shape matters. For 147 dopants in two shapes of cell, scaled to one concentration, r²SCAN's change of gap differed by a median of 0.012 eV (28% of it), and for one in ten by over 0.04 eV, or more than its own size. ", "HSE06, a screened hybrid": {"k_mesh": "2×2×2, shifted off Γ", "spin": "It was run without spin.", "outcome": "It gives no free carriers.", "undoped_gap_eV": 0.317, "gap_change_eV": -0.056, "conduction_edge": {"shift_eV": -0.043, "weight_kept_percent": 99, "on_the_dopant_percent": 2.6}, "valence_edge": {"shift_eV": 0.013, "weight_kept_percent": 100, "on_the_dopant_percent": 0.7}, "gap_between_the_cell's_filled_and_empty_bands_at_the_k_points_run_eV": 0.261, "conduction_band_at_the_level_that_one_electron_for_each_dopant_would_reach": {"slope_over_the_undoped_band's": 1.0, "at_each_pair_of_k_points": [1.0, 1.0], "with_only_the_seven_nearest_put_down_to_the_array": 0.99, "with_the_array's_own_slowing": 0.98, "weight_kept_percent": 98, "on_the_dopant_percent": 4.4, "mostly_in_its_shell": "s", "on_the_replaced_atom_when_undoped_percent": 1.7}, "scattering_potential_for_electrons_eV_ang3": 67.0}, "r²SCAN, a meta-GGA": {"k_mesh": "6×6×6, shifted off Γ", "spin": "It was run without spin.", "outcome": "It gives no free carriers.", "gap_change_eV": -0.056, "conduction_edge": {"shift_eV": -0.045, "weight_kept_percent": 98, "on_the_dopant_percent": 2.5}, "valence_edge": {"shift_eV": 0.012, "weight_kept_percent": 100, "on_the_dopant_percent": 0.7}, "conduction_band_at_the_level_that_one_electron_for_each_dopant_would_reach": {"slope_over_the_undoped_band's": 1.0, "at_each_pair_of_k_points": [1.0, 1.0], "with_only_the_seven_nearest_put_down_to_the_array": 0.99, "with_the_array's_own_slowing": 0.97, "weight_kept_percent": 97, "on_the_dopant_percent": 4.4, "mostly_in_its_shell": "s", "on_the_replaced_atom_when_undoped_percent": 1.7}, "scattering_potential_for_electrons_eV_ang3": 67.0}, "TASK, a meta-GGA made for band gaps": {"k_mesh": "6×6×6, shifted off Γ", "spin": "It was run without spin.", "outcome": "It gives no free carriers.", "gap_change_eV": -0.076, "conduction_edge": {"shift_eV": -0.062, "weight_kept_percent": 97, "on_the_dopant_percent": 3.7}, "valence_edge": {"shift_eV": 0.014, "weight_kept_percent": 100, "on_the_dopant_percent": 0.7}, "conduction_band_at_the_level_that_one_electron_for_each_dopant_would_reach": {"slope_over_the_undoped_band's": 0.98, "at_each_pair_of_k_points": [0.97, 0.98], "with_only_the_seven_nearest_put_down_to_the_array": 0.96, "with_the_array's_own_slowing": 0.9, "weight_kept_percent": 95, "on_the_dopant_percent": 8.2, "mostly_in_its_shell": "s", "on_the_replaced_atom_when_undoped_percent": 1.5}, "scattering_potential_for_electrons_eV_ang3": 110.0}, "LAK, a meta-GGA made for gaps and bonding": {"k_mesh": "6×6×6, shifted off Γ", "spin": "It was run without spin.", "outcome": "It gives no free carriers.", "gap_change_eV": -0.071, "conduction_edge": {"shift_eV": -0.056, "weight_kept_percent": 97, "on_the_dopant_percent": 3.2}, "valence_edge": {"shift_eV": 0.014, "weight_kept_percent": 100, "on_the_dopant_percent": 0.8}, "conduction_band_at_the_level_that_one_electron_for_each_dopant_would_reach": {"slope_over_the_undoped_band's": 0.99, "at_each_pair_of_k_points": [0.99, 0.99], "with_only_the_seven_nearest_put_down_to_the_array": 0.98, "with_the_array's_own_slowing": 0.95, "weight_kept_percent": 97, "on_the_dopant_percent": 6.0, "mostly_in_its_shell": "s", "on_the_replaced_atom_when_undoped_percent": 1.6}, "scattering_potential_for_electrons_eV_ang3": 91.0}}, "run_times": ["PBEsol relaxation of a doped cell in VASP, 6 runs (64 atoms): 176 to 630 s each on 8 vCPUs (AMD EPYC, Intel Xeon).", "r²SCAN relaxation of a doped cell in VASP, 2 runs (64 atoms): 398 to 3,227 s each on 32 vCPUs (Intel Xeon).", "r²SCAN stress of the doped cell in VASP (64 atoms): 1,634 s on 32 vCPUs (AMD EPYC).", "r²SCAN stress of the undoped cell in VASP (64 atoms): 1,483 s on 32 vCPUs (AMD EPYC).", "r²SCAN bands of the doped cell in VASP (64 atoms): 1,299 s on 32 vCPUs (AMD EPYC).", "r²SCAN bands of the undoped cell in VASP (64 atoms): 1,337 s on 32 vCPUs (AMD EPYC).", "TASK bands of the doped cell in VASP (64 atoms): 1,053 s on 32 vCPUs (AMD EPYC).", "TASK bands of the undoped cell in VASP (64 atoms): 1,021 s on 32 vCPUs (Intel Xeon).", "LAK bands of the doped cell in VASP (64 atoms): 1,470 s on 32 vCPUs (Intel Xeon).", "LAK bands of the undoped cell in VASP (64 atoms): 1,173 s on 32 vCPUs (AMD EPYC).", "HSE06 bands of the doped cell in VASP (64 atoms): 6,746 s on 32 vCPUs (AMD EPYC).", "HSE06 bands of the undoped cell in VASP (64 atoms): 4,522 s on 32 vCPUs (Intel Xeon)."]}